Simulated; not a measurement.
{"formula": "AgFe2F8", "space_group": "C2/m", "property": "altermagnetism and spin splitting", "method": {"name": "r²SCAN+U (U = 2.5 eV on Fe)", "program": "dft", "known_error": "Its classing of a given order agreed with a second analysis for all 137 antiferromagnets in our tests, so it is as sure as the calculated order and structure."}, "notes": ["The remaining notes are on the crystal's structure and ground state.", "r²SCAN+U can choose the wrong magnetic order, or give one to a crystal that really has none."], "caution": "The crystal's structure or ground state is in some doubt; see the notes after the results.", "structure": {"cell": {"a": 8.207, "b": 6.309, "c": 5.372, "beta": 100.27}, "sites": [["Ag", "2a", 0, 0, 0], ["Fe", "4i", 0.3167, 0, 0.5523], ["F", "4i", 0.2007, 0, 0.828], ["F", "4i", 0.4412, 0, 0.2775], ["F", "8j", 0.1423, 0.192, 0.3433]], "relaxed_in": "r²SCAN+U (U = 2.5 eV on Fe)", "starting_structure": "a calculated one from the Alexandria database"}, "values": {"is_altermagnet": false, "largest_spin_moment_within_a_sphere_μB": 4.03}, "ground_state": {"method": "r²SCAN+U", "program": "dft", "energy_above_hull_meV_per_atom": 82, "magnetic_order": "antiferromagnetic"}, "notes_on_the_results": {"notes": ["In the calculated order, spins are opposed in all of the Fe–Fe pairs at 3.16 Å and in all at 3.35 Å. The real crystal's pattern can be another.", "It isn't an altermagnet, since a translation takes one spin's atoms to the other's, which makes the two spins' bands the same at every k-point. None of the orders that were searched is one.", "The remaining notes are on the crystal's structure and ground state.", "The crystal has moments on Ag, which has no U, and in our tests on such compounds the gap in r²SCAN+U was typically a third of HSE06's."]}}